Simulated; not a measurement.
{"formula": "MnScN2", "space_group": "C2/m", "property": "magnetic ground state among collinear orders", "method": {"name": "r²SCAN", "program": "dft", "known_error": "On insulators without a U in our tests, it told rightly whether a magnet has a net moment or is an antiferromagnet in 124 of 135, missed measured ordered moments by 0.4 μB on average, and gave an order to 9 of 22 that really have none. Its competing phases and elements may have used any of our builds. Put on one zero, their energies agreed within 0.13 meV per atom in nine of ten, but about one magnetic run in fifty ended in another state."}, "notes": ["The moments are spins alone, and a site's is that within a sphere whose radius is about 0.4 of its atom's shortest bond."], "caution": "Some of these results are doubtful; see the notes after them.", "structure": {"cell": {"a": 5.249, "b": 3.198, "c": 5.133, "beta": 105.99}, "sites": [["Mn", "2a", 0, 0, 0], ["Sc", "2d", 0, 0.5, 0.5], ["N", "4i", 0.2381, 0, 0.7593]], "relaxed_in": "r²SCAN", "starting_structure": "a calculated one from the Alexandria database"}, "values": {"magnetic_order": "antiferromagnetic", "kind_of_order_is_decided_in_this_method": false, "net_moment_μB_per_formula_unit": 0.0, "site_moments_μB": {"Mn": [3.19, -3.19], "N": [0.06, -0.06]}, "list_of_orders": [{"order": "parallel spins", "energy_meV_per_magnetic_atom": 0}, {"order": "spins opposed in 2/3 of the Mn–Mn pairs at 3.12 Å and 2/3 at 5.26 Å", "energy_meV_per_magnetic_atom": 4.2}, {"order": "the ground state's order (spins opposed in 2/3 of the Mn–Mn pairs at 3.12 Å and 1/3 at 5.26 Å)", "energy_meV_per_magnetic_atom": 49}, {"order": "spins opposed in none of the Mn–Mn pairs at 3.12 Å and all at 5.26 Å", "energy_meV_per_magnetic_atom": 122}]}, "ground_state": {"method": "r²SCAN", "program": "dft", "energy_above_hull_meV_per_atom": 82}, "notes_on_the_results": {"notes": ["By their coarse meshes of k-points, the list's energies can be several meV off.", "In a separate calculation of its elastic constants at 0 K, a strain lowered the structure's energy, so it came out mechanically unstable. These values are for it undistorted.", "The crystal's relaxation began in space group R-3m with 4 atoms in the primitive cell, and didn't keep that symmetry.", "The magnetic order is undecided, since the states that were compared may fill their orbitals differently. The values are for the one that ends lowest. Spins are opposed in all of the Mn–Mn pairs at 3.07 Å and in none at 3.20 Å.", "This is the lowest state found from 19 collinear starts. The list's distances and energies, per Mn, are from rougher runs with fewer k-points, on one structure from earlier in the search, far from the final one. With the two compared states relaxed and with the full k-points, this state lies 98 meV per Mn below parallel spins.", "This order ends lower than in the list, after a relaxation that strains the crystal by up to 5.2% and shifts atoms by up to 0.08 Å.", "This order drops a symmetry axis through the Mn ions, whose partly filled d level can then take a filling of its orbitals that parallel spins may have missed. So its difference from parallel spins may not be a coupling of the spins, and the order is in doubt.", "Without a U, the gap in r²SCAN of a compound with moments on an open d shell can be several times too narrow."]}}